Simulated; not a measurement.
{"fragment": "CH3CH2OH", "formula": "C2H6O", "face": "W(110)", "about": "Part of a network of reactions for the thermal atomic layer deposition of W on itself. The slab was cut from the crystal at rev-vdW-DF2's lattice (a = 3.172 Å), and is 6.7 Å thick, with its lowest 50% of atoms held. In rev-vdW-DF2's tests of this slab with Cl, CO and an adatom, a finer k-mesh than the energies' moved an energy of adsorption by up to 0.04 eV (2.1%), a wider cell (where the site was the same) by 0.010 eV (0.5%), and more held layers by 0.02 eV (0.8%), where the percentages are of those energies' mean size.", "method": "Plane-wave PAW DFT. rev-vdW-DF2 made the structures and vibrations, from starts that learned potentials proposed, and r²SCAN+rVV10, optB88-vdW and RPBE are single points on those structures. optB88-vdW is close kin to rev-vdW-DF2, so their agreement shows little, and RPBE has no dispersion, so it binds large fragments too weakly. A star marks what is adsorbed. Each fragment is alone in its cell on a clean face, where a film that grows is crowded and rough. Energies are electronic, with no zero-point energy unless they say so. The slab is W64, with its lowest 32 atoms held, in a cell of 1.14 nm² by 25 Å, with a dipole correction. Its k-mesh is 3×3 for structures and 3×3 for energies, which are extrapolated from a Gaussian smearing of 0.2 eV. Each energy had a search for lower electronic states. rev-vdW-DF2's also tested for a magnet, and the other methods have spin only where it found one. Free molecules and solids were relaxed in rev-vdW-DF2 too, in cells and meshes of their own, and each method has one cutoff for them and the slab. Atoms count as bonded within 1.22 times the sum of their covalent radii plus 0.1 Å, and hollows of different stacking aren't told apart. Wavenumbers are with the slab held still, so by the reduced mass the stretch of a bond to one of its atoms is too low, by up to about half where that atom is much the lighter.", "search": "The learned potential PET-MAD relaxed 112 starts, which were made by docking it at random sites. It then tried 64 changes to the lowest. Another learned potential relaxed 144 more starts. DFT relaxed 5 of the proposed structures.", "known_errors": ["Against 9 binding energies of H, O and small molecules on Ru, Rh and Ir, derived from measurements, the mean absolute error was 0.33 eV (29% of the mean size) in rev-vdW-DF2, 0.49 (43%) in r²SCAN+rVV10, 0.33 (29%) in optB88-vdW and 0.29 (25%) in RPBE. In rev-vdW-DF2, all of them were too strong. RPBE's error is mostly that of NH₃ and two alkanes, which it binds too weakly or not at all. In rev-vdW-DF2, 7 differences between them of over 0.2 eV (0.61 on average) were 25% off, and 100% had the right sign. So rev-vdW-DF2 missed our pass mark (0.2 eV and 25%, with differences under 50% off and 85% right in sign). Trends between faces are barely tested. No measured case had a halogen, a precursor or a large ligand, or was on Mo or a compound.", "A random 75 early fragments were searched again, about three times as hard and from another seed. In rev-vdW-DF2 that found a state over 0.1 eV lower (3% of a mean formation energy) in 6 of them, by at most 0.8 eV. The larger ones among them had had about 50 to 65 starts on PET-MAD, where later ones have 112."], "adsorption_energy_eV": {"reaction": "CH3CH2OH(g) → CH3CH2OH*", "rev-vdW-DF2": -0.97, "r²SCAN+rVV10": -1.13, "optB88-vdW": -1.01, "RPBE": -0.27, "range": "0.86 eV, 102% of their mean size (0.16 eV without RPBE)", "signs": "agree"}, "formation_energy_eV": {"reaction": "2 CH4(g) + H2O(g) → CH3CH2OH* + 2 H2(g)", "rev-vdW-DF2": 0.7, "r²SCAN+rVV10": 0.71, "optB88-vdW": 0.64, "RPBE": 1.66, "range": "1.02 eV, 110% of their mean size (0.07 eV without RPBE)", "signs": "agree"}, "desorption": {"about": "Whole, by detailed balance with an ideal gas, assuming that every collision sticks with no barrier, on 15 sites a nm². It may react sooner. The adsorbate's atoms vibrate harmonically on a rigid slab, with imaginary modes and those under 50 cm⁻¹ raised to that, which understates the entropy of what is loosely bound.", "°C": [200, 300, 400], "rev-vdW-DF2_zero_point_change_on_adsorbing_eV": 0.03, "free_energy_of_adsorption_at_10_Pa_eV": {"rev-vdW-DF2": [0.24, 0.48, 0.72], "r²SCAN+rVV10": [0.07, 0.31, 0.55], "optB88-vdW": [0.2, 0.44, 0.68]}, "log10_rate_constant_per_s": {"rev-vdW-DF2": [6.6, 8.3, 9.4], "r²SCAN+rVV10": [4.9, 6.8, 8.1], "optB88-vdW": [6.2, 7.9, 9.1], "range": [1.7, 1.5, 1.3]}, "unbound_at_this_structure_or_too_weakly_bound_for_a_rate_in": ["RPBE"]}, "in_rev-vdW-DF2": {"bonded": "O to 1 W", "bonds_to_the_slab_Å": {"O8–W(s)": [2.22]}, "own_bonds_Å": {"C1–H2": 1.1, "C1–H3": 1.1, "C1–H4": 1.1, "C1–C5": 1.51, "C5–H6": 1.1, "C5–H7": 1.1, "C5–O8": 1.46, "O8–H9": 0.98}, "bader_charge_e": -0.01, "bader_charges_e": {"C1": 0.02, "H2": 0.01, "H3": 0.0, "H4": 0.02, "C5": 0.43, "H6": 0.04, "H7": 0.02, "O8": -1.12, "H9": 0.57}, "work_function_eV": {"clean": 5.02, "with_it": 4.08}, "d_band_centre_of_the_bonded_atoms_when_clean_eV": 0.0, "largest_move_of_a_slab_atom_Å": 0.11, "wavenumbers_cm-1": "22 48 81 94 179 223 281 350 419 772 831 987 1032 1080 1213 1296 1341 1362 1419 1426 1441 2912 2950 2980 3002 3014 3547", "structure_Å": "C1 0.00 0.00 3.75; H2 0.69 -0.04 2.89; H3 -0.15 -1.03 4.12; H4 0.48 0.58 4.55; C5 -1.31 0.66 3.37; H6 -1.16 1.65 2.94; H7 -2.00 0.74 4.22; O8 -2.01 -0.08 2.32; H9 -2.24 -0.99 2.60; W(s) -1.89 -0.01 0.11"}, "run_times": ["a search for a fragment's poses with the learned potential PET-MAD (73 atoms): 358 s on 16 vCPUs (Intel Xeon).", "relaxations with a learned potential, and not DFT (73 atoms): 27 s on one shared H100.", "rev-vdW-DF2 relaxation of a slab, 6 runs (64 to 73 atoms): 78 to 583 s each on 16 vCPUs (AMD EPYC, Intel Xeon).", "rev-vdW-DF2 single point on a slab, with a search for lower electronic states, 3 runs (64 to 73 atoms): 122 to 449 s each on 16 vCPUs (AMD EPYC, Intel Xeon).", "r²SCAN+rVV10 single point on a slab, with a search for lower electronic states, 2 runs (64 to 73 atoms): 151 to 549 s each on 16 vCPUs (AMD EPYC, Intel Xeon).", "optB88-vdW single point on a slab, with a search for lower electronic states, 2 runs (64 to 73 atoms): 45 to 65 s each on 16 vCPUs (AMD EPYC).", "RPBE single point on a slab, with a search for lower electronic states, 2 runs (64 to 73 atoms): 29 to 52 s each on 16 vCPUs (AMD EPYC).", "rev-vdW-DF2 force constants of an adsorbate by finite differences in the DFT code, 2 runs (73 atoms): 1,300 to 1,765 s each on 16 vCPUs (AMD EPYC, Intel Xeon)."]}